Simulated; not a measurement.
{"formula": "TlAgTeBr6", "space_group": "P312", "property": "refractive index and optical absorption", "method": {"name": "r²SCAN+rVV10 by independent particles, moved to HSE06's gap, without excitons, local fields, phonons or spin–orbit coupling", "program": "dft", "known_error": "In our tests on 54 crystals with direct gaps over 1.2 eV, it missed the refractive index measured below the gap by 3% on average, while Abbe numbers were about a quarter too high, and absorption near the edge was often only half the measured."}, "notes": ["If p, d or f levels of Tl and Te form a band edge, spin–orbit coupling mixes them, which can brighten a weak or forbidden transition, though not one that parity forbids.", "The onsets share the error of HSE06's gap. In our tests on ten halides of Tl or Pb, HSE06 without spin–orbit coupling missed the measured gap by 0.3 eV on average, either way.", "In our tests on five halides of Tl or Pb, HSE06's gap with the coupling was 0.4 to 1.0 eV narrower than the measured one.", "The remaining notes are on the crystal's structure and ground state.", "r²SCAN+rVV10 puts Cu's and Ag's filled d levels too high, so such a compound's gap is typically 1 to 2 eV too narrow, and can close.", "With spin–orbit coupling a gap in r²SCAN+rVV10 is usually too narrow, so it needn't be nearer the real one than the gap without."], "caution": "Some of these results are doubtful; see the notes after them.", "values": {"refractive_index_at_long_wavelengths": 2.33, "electronic_permittivity": 5.41, "refractive_index_at_589_nm": 2.58, "refractive_index_at_589_nm_by_polarisation": {"across c": 2.6, "along c": 2.55}, "birefringence_at_long_wavelengths": 0.021, "birefringence_at_589_nm": 0.05, "abbe_number": null, "onset_of_direct_absorption_at_1_per_μm_eV": 2.6, "onset_above_band_gap_eV": 0.26, "onset_of_direct_absorption_at_10_per_μm_eV": 2.97, "direct_absorption_at_589_nm_per_μm": 0, "efficiency_of_an_ideal_solar_cell_0.5_μm_thick_by_direct_absorption_percent": 9.6}, "structure": {"cell": {"a": 7.208, "c": 6.873}, "sites": [["Tl", "1a", 0, 0, 0], ["Ag", "1d", "1/3", "2/3", 0.5], ["Te", "1f", "2/3", "1/3", 0.5], ["Br", "6l", 0.3733, 0.0128, 0.7309]], "relaxed_in": "r²SCAN+rVV10", "starting_structure": "a calculated one from the Alexandria database"}, "ground_state": {"method": "r²SCAN+rVV10", "program": "dft", "energy_above_hull_meV_per_atom": 51, "magnetic_order": "none"}, "notes_on_the_results": {"notes": ["Every transition is moved up by 0.69 eV, which makes the least direct gap 2.55 eV, as in HSE06. The band gap in HSE06 is 2.34 eV, and without phonons nothing is absorbed between the two.", "The transition across r²SCAN+rVV10's least direct gap, at K, is forbidden or nearly so: its Kane energy 2|p|²/m is under 0.01 eV. The first transition at that point whose mean Kane energy is 1 eV or more lies 0.86 eV higher.", "The polarisations' onsets lie close together: their spread, from where one reaches 1 per μm to where all do, is 0.04 eV.", "Up to 10 eV, the mean ε₂, smoothed by 0.1 eV, has peaks of 7.2 at 3.8 eV, 6.6 at 5.3 eV and 3.8 at 9.2 eV.", "The mean index rises by 0.3663 from 656 to 486 nm, for an Abbe number of 4.3, which doesn't count, since the crystal absorbs at or near those wavelengths.", "Sunlight (AM1.5G) offers 8.3 mA/cm² above the band gap of 2.34 eV, of which a film 500 nm thick on a mirror, with no reflection at its front, absorbs 5.1 by direct transitions. With only the radiative loss of a perfect absorber with that gap, a film's efficiency would be 9.6%.", "Spin–orbit coupling, which is left out, narrows the least direct gap by 0.31 eV, and may move the onsets by as much. A solar cell's efficiency could be far from this one."]}, "run_times": {"this_property": ["HSE06 single point with band energies (9 atoms, 4×4×4 k-mesh, bands at 5 k-points): 74 s on 16 vCPUs (Intel Xeon).", "r²SCAN+rVV10 single point with independent-particle optics (9 atoms, 4×4×4 k-mesh, 99 bands, k·p interpolation between the k-points): 65 s on 4 vCPUs (Intel Xeon).", "r²SCAN+rVV10 single point with independent-particle optics (9 atoms, 4×4×4 k-mesh, 1 k-point for the optics, 19 empty bands): 42 s on 4 vCPUs (Intel Xeon).", "Together these used 27 vCPU-minutes."]}}